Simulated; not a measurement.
{"formula": "PdPtGe2", "space_group": "Pmc2_1", "property": "optical response and colour of a metal", "method": {"name": "r²SCAN", "program": "dft", "known_error": "In our tests on 21 metals, its reflectance near 633 nm missed the measured one by 4 percentage points in the median, but by 19 to 28 in copper, TiN and AuAl₂, and in an earlier test by 38 in VN."}, "notes": ["The spectrum is that of independent particles, without local fields or spin–orbit coupling. The free electrons' damping isn't calculated, but taken as 0.1 eV. The transitions between bands are smeared by 0.1 eV, and their lifetimes, which would smooth peaks and dips, are left out.", "A reflectance is a flat surface's at normal incidence, and the colour is that of its mirror reflection in daylight. They and ε are means over polarisations. The film is free-standing and has that mean ε, and the sunlight is AM1.5G. The sphere is far smaller than the wavelength, and a value for a range is a mean over photon energy.", "The lowest plasmon is taken as the first energy at which ε₁ rises through zero with an ε₂ under 2, or under 5 if that zero is sharp. The strongest peak of energy loss can lie far higher. Over 8 eV ε₁ often grazes zero, so the plasmon can be many eV wide, and another zero could have counted. Its energy hasn't been tested against measurement."], "caution": "The crystal's structure or ground state is in some doubt; see the notes after the results.", "values": {"unscreened_plasma_energy_of_free_electrons_eV": 4.65, "least_unscreened_plasma_energy_over_polarisations_eV": 4.07, "polarisation_of_plasmon_and_onset": "along a", "lowest_plasmon_eV": 17.96, "interband_onset_eV": null, "reflectance_percent": {"450 nm": 53, "550 nm": 54, "633 nm": 52, "650 nm": 52}, "permittivity_at_633_nm": {"ε1": 5.1, "ε2": 22}, "interband_ε2": {"0.5 eV": 47, "0.75 eV": 44, "1 eV": 26, "1.25 eV": 22, "1.5 eV": 23, "2 eV": 22, "3 eV": 15, "5 eV": 10}, "colour_CIELAB": {"L*": 79, "a*": -2, "b*": 1, "C*": 2}, "sunlight_absorbed_by_an_opaque_piece_percent": 43, "daylight_through_a_10_nm_film_percent": 20, "width_of_hyperbolic_range_eV": 0.0, "absorption_of_a_small_sphere_in_water_um2_per_um3": {"400 to 700 nm": 13, "700 to 1350 nm": 5.6}, "mean_interband_ε2_from_800_to_2500_nm": 31}, "structure": {"cell": {"a": 3.643, "b": 6.209, "c": 5.766}, "sites": [["Pd", "2a", 0, 0.0541, 0], ["Pt", "2b", 0.5, 0.4397, 0.0011], ["Ge", "2a", 0, 0.3336, 0.313], ["Ge", "2b", 0.5, 0.1682, 0.6878]], "relaxed_in": "r²SCAN", "starting_structure": "a calculated one from the Open Quantum Materials Database"}, "ground_state": {"method": "r²SCAN", "program": "dft", "energy_above_hull_meV_per_atom": 13, "magnetic_order": "none"}, "notes_on_the_results": {"notes": ["The free electrons' plasma energy is 4.65 eV (5.0 along a, 4.1 along b and 4.8 along c). The plasmon is given for light polarised along a, where the crystal conducts best. That polarisation's ε₁ first rises through zero at 1.83 eV, but with an ε₂ of 24 that is too damped to count as a plasmon. The lowest zero that is sharp, or has little loss, is the plasmon at 17.96 eV.", "For light polarised along a, the ε₂ of the transitions between bands is already over 1 at 0.3 eV, the lowest energy that is looked at, so no onset is given. A clear window, in which it stays under 1 just above the plasmon, is looked for only where the plasmon lies under 5 eV.", "At 633 nm, depending on the polarisation, it reflects 56% along a, 50% along b and 49% along c, a contrast of 7 points.", "The absorption of a small sphere of it in water has no strong, clear peak between 0.5 and 5 eV, but rises to 49 μm² per μm³ by 5 eV. The sphere's plasmon needs ε₁ near −3.5 and a small ε₂.", "From 2.09 eV to 4.97 eV, ε₁ is negative for one polarisation and positive for another, and that is the widest of several such stretches. But to count as hyperbolic it has to be larger in size than ε₂ in both, and no such range is 0.05 eV wide. Within that stretch it comes nearest at 3.71 eV, where ε is −2.8 + 9.8i along a, 3.1 + 11i along b and −1.3 + 13i along c.", "The remaining notes are on the crystal's structure and ground state.", "The crystal lies 13 meV per atom above another structure of this formula, one from OQMD in space group P2_1/m."]}, "run_times": {"this_property": ["r²SCAN single point with independent-particle optics (8 atoms, 450 k-points, 225-point k-mesh for the optics, 126 bands, k·p interpolation between the k-points): 2.5 min on 4 vCPUs (Intel Xeon)."]}}